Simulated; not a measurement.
{"formula": "BaCu4TiO(PO4)4", "space_group": "P42_12", "property": "orbital make-up of the electronic states", "method": {"name": "r²SCAN+U (U = 3 eV on Cu and 1.4 eV on Ti), with Löwdin's projections of the states", "program": "our DFT code", "known_error": "In our tests on eleven compounds of Cr to Ni, VASP's U, which acts on other orbitals than our DFT code's, gave the d states 1 to 9 points more of the valence edge, in one made the lowest empty state another band's, and moved the d states' centre up by up to 0.4 eV and the anion's p down by up to 0.6 in the five where those were compared, while another choice of orbitals often changes a share by 10 to 60% of itself."}, "notes": ["Our DFT code projects the states on free atoms' orbitals, made orthogonal by Löwdin's method, and our own script averages over energy, so counts and shares are approximate.", "A shell's centre is the mean energy of the middle 80% of its filled states, over all its element's atoms, and its marks are the means around their 10% and 90% points. Its count includes its share of the bonds, so a formally empty shell has one too.", "What a shell has below the lowest energy that is counted, as in the 2s bands of N, O and F, is left out, so its count can be short.", "Energies are from the valence-band top, and states are counted down to −12 eV, or −17 for Ba 5p. A shell may have gaps between its marks, so its centre is a mean and needn't be a level. Weight in a distant band can pull a mark far out, and the centre too.", "The U lowers the filled states of the shell that it acts on and raises the empty ones, so these figures depend on its size.", "The shares of the highest filled and the lowest empty state are means over any states that are degenerate with them. Those within 0.3 eV can differ, since a flatter band nearby can outweigh that state.", "The rest of the states lies in shells that aren't named, such as most elements' outer s, or in no orbital, as between the atoms. Most metals' empty p shells aren't projected on, so their neighbours' counts and shares take in part of that weight.", "The empty d shell of Ba is projected on for the shares, and not for the counts.", "The d shell of Ba is wide enough to take in part of the neighbours' states, so its weight in the filled states can be too high.", "These states are calculated without spin–orbit coupling, which would split Ba 5p.", "The remaining notes are on the crystal's structure and ground state.", "In our tests on ten oxides and oxychlorides of divalent Cu, the gap in r²SCAN with a U missed measured ones by 0.4 eV on average, and was from 1.0 too narrow to 0.4 too wide.", "r²SCAN+U can choose the wrong magnetic order, or give one to a crystal that really has none."], "caution": "The crystal's structure or ground state is in some doubt; see the notes after the results.", "values": {"filled_shells": {"Ba 5p": {"electrons_per_atom": 6.0, "centre_eV": -10.09, "lower_mark_eV": -10.2, "upper_mark_eV": -8.6}, "Cu 3d": {"electrons_per_atom": 9.2, "centre_eV": -3.17, "lower_mark_eV": -5.4, "upper_mark_eV": -1.3}, "Ti 3d": {"electrons_per_atom": 2.0, "centre_eV": -2.96, "lower_mark_eV": -6.2, "upper_mark_eV": -1.1}, "P 3p": {"electrons_per_atom": 1.0, "centre_eV": -5.3, "lower_mark_eV": -6.7, "upper_mark_eV": -2.4}, "O 2p": {"electrons_per_atom": 5.1, "centre_eV": -2.99, "lower_mark_eV": -6.7, "upper_mark_eV": -0.6}}, "shares_within_0.3_eV_of_the_valence_band_top_percent": {"O 2p": 79, "Cu 3d": 17, "the rest": 3}, "shares_within_0.3_eV_of_the_conduction_band_bottom_percent": {"Cu 3d": 68, "O 2p": 24, "P 3p": 1, "Ti 3d": 1, "the rest": 6}, "shares_of_the_highest_filled_state_percent": {"O 2p": 80, "Cu 3d": 16, "the rest": 3}, "shares_of_the_lowest_empty_state_percent": {"Cu 3d": 69, "O 2p": 20, "Ti 3d": 2, "P 3p": 2, "the rest": 7}}, "structure": {"cell": {"a": 9.608, "c": 7.143}, "sites": [["Ba", "2a", 0, 0, 0], ["Cu", "8g", 0.0136, 0.2698, 0.4012], ["Ti", "2c", 0, 0.5, 0.9809], ["P", "8g", 0.1906, 0.7203, 0.7392], ["O", "2c", 0, 0.5, 0.22], ["O", "8g", 0.1078, 0.665, 0.9066], ["O", "8g", 0.1228, 0.8381, 0.2693], ["O", "8g", 0.1345, 0.6515, 0.5553], ["O", "8g", 0.1549, 0.1825, 0.2446]], "relaxed_in": "r²SCAN+U (U = 3 eV on Cu and 1.4 eV on Ti)", "starting_structure": "a measured one from the Crystallography Open Database"}, "ground_state": {"method": "r²SCAN+U", "program": "our DFT code", "energy_above_hull_meV_per_atom": 0, "magnetic_order": "antiferromagnetic"}, "notes_on_the_results": {"notes": ["The highest energy at which Ba 5p holds most of the states is −10.01 eV, and the next band begins 1.05 eV above that.", "The remaining notes are on the crystal's structure and ground state.", "In rougher runs, whose k-points may differ, another magnetic order has nearly the lowest one's energy, and a gap in r²SCAN+U that is about 0.4 eV narrower.", "The electrons with a U may settle in several states, and this is the lowest that a search found in this cell."]}, "run_times": {"this_property": ["Our DFT code, r²SCAN+U single point with density of states, 2 runs (54 atoms, 36 k-points, 288-point k-mesh for the density of states, spin-polarised): 14 to 15 min each on 16 vCPUs (AMD EPYC).", "Of these, the runs added for the analysis of the shells (methods run: r²SCAN+U) used 3.7 vCPU-hours.", "Of these, the runs added for the analysis of the band edges (methods run: r²SCAN+U) used 3.9 vCPU-hours.", "A calculation may also rest on runs that weren't added for it."]}}